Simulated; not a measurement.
{"formula": "LaAlO3", "space_group": "R-3c", "property": "pair of antisites", "of": {"defect": "Al and La on each other's sites", "charge": 0}, "method": {"name": "r²SCAN supercell, relaxed in a fixed cell", "program": "dft", "known_error": "It wasn't checked against measurement; in seven tests a larger cell changed it by up to 0.34 eV, and may change it by more where the two atoms aren't neighbours or leave their sites."}, "notes": ["Two nearby atoms of unlike elements, from among Al and La, were exchanged in a supercell of 80 atoms that repeats every 10.7 Å, and all atoms were relaxed in the fixed cell.", "Only the neutral defect was calculated, though in a crystal with a gap a charged one may cost less.", "The remaining notes are on the crystal's structure and ground state.", "The gap in r²SCAN is typically 20 to 30% too narrow, by our tests."], "caution": "Some of these results are doubtful; see the notes after them.", "structure": {"cell": {"a": 5.368, "c": 13.11}, "sites": [["La", "6a", 0, 0, 0.25], ["Al", "6b", 0, 0, 0], ["O", "18e", 0.4704, 0, 0.25]], "relaxed_in": "r²SCAN", "starting_structure": "a measured one from the Crystallography Open Database"}, "values": {"energy_to_exchange_two_nearby_atoms_eV": 9.02}, "ground_state": {"method": "r²SCAN", "program": "dft", "energy_above_hull_meV_per_atom": 0, "magnetic_order": "none"}, "notes_on_the_results": {"notes": ["The pair is Al–La (3.28 Å), whose exchange takes 9.02 eV.", "The mean distance to the atoms that were nearest to each site goes from 1.90 to 2.31 Å with La on Al's site and from 2.63 to 2.62 Å with Al on La's site. The distances that shorten by 0.4 Å or more, to under 3.6 Å, are 3 Al–O from 2.68 to 2.00 Å, 1 Al–Al from 3.28 to 2.63 Å, 3 Al–O from 2.53 to 2.06 Å, 3 La–O from 4.14 to 3.15 Å, 3 Al–O from 4.14 to 3.49 Å, 3 O–O from 3.57 to 2.93 Å and 6 more, which may include new bonds. Besides, 1 Al, 1 La and 6 O move by 0.6 to 0.7 Å.", "The crystal's gap in r²SCAN is 4.38 eV, and the swap leaves no level deep in it, and no free electrons or holes. Its filled levels lie up to about 0.1 eV above the valence band.", "A learned potential (PET-OMat) finds the crystal itself ready to distort, which may be its own error, so DFT started from the undistorted crystal. Other minima weren't looked for, and one may be lower."]}, "run_times": {"this_property": ["The learned potential PET-OMat, relaxations of a supercell with an antisite pair (80 atoms, 1 defect position): 40 s on 16 vCPUs (AMD EPYC).", "r²SCAN relaxation in a fixed cell, 2 runs (80 atoms, 9 k-points): 83 s (5 steps) and 2.1 min (11 steps) on 16 vCPUs (AMD EPYC).", "r²SCAN single point, 3 runs (80 atoms): from 11 s (16 k-points) to 50 s (9 k-points, spin-polarised) on 16 vCPUs (AMD EPYC), summing to 1.7 min.", "r²SCAN single point, 2 runs (10 atoms): 3 s (128 k-points) and 3 s (72 k-points) on 4 vCPUs (AMD EPYC).", "Together these used 95 vCPU-minutes.", "Its runs, timed or not, include those on the perfect crystal."]}}